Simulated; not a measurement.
{"formula": "CsTcO4", "space_group": "I4_1/a", "property": "relaxed structure and formation energy", "method": {"name": "r²SCAN", "program": "dft", "known_error": "On oxides and halides in our tests, it missed measured formation enthalpies by 0.07 eV per atom and volumes by 1% on average. Its competing phases and elements may have used one too. Put on one zero, their energies agreed within 0.13 meV per atom in nine of ten, but about one magnetic run in fifty ended in another state."}, "notes": ["A learned potential took the relaxation's first steps, and DFT finished it. No distortion of lower symmetry was looked for, except any that an order of spins or orbitals brings, so the crystal may be unstable against one.", "The hull is built from a list of measured and predicted phases of these elements, in the same method. Most of those were relaxed by a learned potential and then loosely by DFT, which in a few left the potential's cell as it was.", "In our tests the cohesive energies of 22 transition metals missed by 0.4 eV per atom on average, and a compound carries its elements' errors in proportion.", "The density takes Tc's mass number as 98.", "The formation energy is relative to bcc Cs, hcp Tc and O₂ molecules.", "Technetium has no stable isotope, so this crystal is radioactive.", "The gap in r²SCAN is typically 20 to 30% too narrow, by our tests."], "structure": {"origin_choice": 2, "cell": {"a": 5.989, "c": 14.245}, "sites": [["Cs", "4a", 0, 0.25, 0.125], ["Tc", "4b", 0, 0.25, 0.625], ["O", "16f", 0.0787, 0.029, 0.694]], "relaxed_in": "r²SCAN", "before_relaxation": {"source": "a calculated one from the Open Quantum Materials Database", "space_group": "I4_1/a", "origin_choice": 2, "cell": {"a": 5.765, "c": 14.293}, "sites": [["Cs", "4a", 0, 0.25, 0.125], ["Tc", "4b", 0, 0.25, 0.625], ["O", "16f", 0.0476, 0.0077, 0.6946]]}}, "values": {"formation_energy_eV_per_atom": -1.855, "energy_above_hull_meV_per_atom": 5, "cohesive_energy_eV_per_atom": 4.91, "band_gap_eV": 4.02, "gap_is_direct": false, "least_direct_gap_eV": 4.06, "density_g_per_cm3": 3.83, "volume_Å3_per_atom": 21.29, "magnetic_order": "none", "dimensions_of_bonding": 3, "is_polar": false, "nearest_neighbours_Å": {"Tc–O": 1.71, "Cs–O": 3.11}, "neighbours": {"Cs": "8 O (4 at 3.11 and 4 at 3.18 Å) [distorted CsO₈ triangular dodecahedron; 4 more O at 3.97 Å]", "Tc": "4 O at 1.71 Å [TcO₄ tetrahedron]", "O": "1 Tc at 1.71 Å and 2 Cs at 3.11 and 3.18 Å"}, "lowest_mixture_of_other_formulas": [{"formula": "Cs3Tc2O8", "space_group": "R-3m", "share_of_atoms": 0.722, "formation_energy_eV_per_atom": -1.882, "structure_is_from": "Alexandria"}, {"formula": "Tc2O7", "space_group": "Pbca", "share_of_atoms": 0.25, "formation_energy_eV_per_atom": -1.381, "structure_is_from": "the Materials Project"}, {"formula": "O2", "space_group": "C2/m", "share_of_atoms": 0.028, "formation_energy_eV_per_atom": -0.028, "structure_is_from": "the Materials Project"}], "energy_above_that_mixture_meV_per_atom": -150}, "notes_on_the_results": {"notes": ["The crystal lies 5 meV per atom above another structure of this formula, one from the Materials Project in space group Pnma. That structure has a formation energy of −1.860 eV per atom and 20.3 Å³ per atom, and is listed with 24 atoms in its primitive cell. On its own mesh of k-points, that structure's gap is 4.0 eV in r²SCAN. The Materials Project or the COD lists a sample in that space group.", "No moments survive from a start with parallel spins.", "The band gap is indirect, from a point near k = (0.24, 0.09, 0.01) to Γ. At their nearest, the two edges' k-points lie 0.27 Å⁻¹ apart. The least direct gap lies at a point near k = (0.07, 0.05, 0). Here k is in the reciprocal axes of the conventional cell."]}, "run_times": {"relaxation_and_ground_state": ["r²SCAN single point, 2 runs (12 atoms): 11 s (32 k-points, spin-polarised) and 16 s (147 k-points) on 4 vCPUs (AMD EPYC).", "r²SCAN relaxation (12 atoms, 32 k-points, 7 steps): 18 s on 4 vCPUs (AMD EPYC).", "r²SCAN single point with band energies, 3 runs (12 atoms, 32 k-points): from 9 s (bands at 18 k-points) to 15 s (bands at 50 k-points) on 4 vCPUs (AMD EPYC), summing to 34 s.", "Together these used 5.3 vCPU-minutes."]}}